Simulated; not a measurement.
{"layers_of": "F", "formula": "F", "series": "Only the coverage changes.", "face": "C54-TiSi₂(111)", "about": "Part of a network of reactions for the thermal atomic layer deposition of TiSi2 on itself. The slab was cut from the crystal at rev-vdW-DF2's lattice (a = 4.805, b = 8.267, c = 8.541 Å), and is 6.9 Å thick, with its lowest 42% of atoms held and Si outermost. In rev-vdW-DF2 it had the lowest surface energy of 26 endings of 9 low-index faces that aren't polar, each in its smallest cell, at chemical potentials midway between those of the film's equilibria with its two neighbouring solids. In rev-vdW-DF2's tests of this slab with Cl, CO and an adatom, a finer k-mesh than the energies' moved an energy of adsorption by up to 0.01 eV (1.1%), a wider cell (where the site was the same) by 0.006 eV (0.5%), and more held layers by 0.04 eV (3.5%), where the percentages are of those energies' mean size. The film is taken to be this form of the crystal, though it may grow in another, or be amorphous.", "method": "Plane-wave PAW DFT in our DFT code. rev-vdW-DF2 made the structures and vibrations, from starts that learned potentials proposed, and r²SCAN+rVV10, optB88-vdW and RPBE are single points on those structures. optB88-vdW is close kin to rev-vdW-DF2, so their agreement shows little. RPBE has no dispersion, so it binds large fragments too weakly, to the slab and to each other. A star marks what is adsorbed. Energies are electronic, with no zero-point energy unless they say so. PET-MAD ran with D3 dispersion. The slab is Ti24Si48, with its lowest 30 atoms held, in a cell of 1.36 nm² by 22.5 Å, with a dipole correction. Its k-mesh is 2×2 shifted for structures and 3×3 for energies, which are extrapolated from a Gaussian smearing of 0.2 eV. Each energy had a search for lower electronic states. rev-vdW-DF2's also tested for a magnet, and the other methods have spin only where it found one. Each layer is the lowest that was found with every copy whole and touching the slab, and with no atom of the slab over about 1.8 Å from its site. It has to repeat with the cell, so an order that doesn't fit is missed. Copies may not come within bonding distance, of about 1.25 single bonds, except by metal, Si or B atoms, or as bare P. Nothing here tests a layer against breaking up, or against a compound of the film.", "known_errors": ["Against 9 binding energies of H, O and small molecules on Ru, Rh and Ir, derived from measurements, the mean absolute error was 0.33 eV (29% of the mean size) in rev-vdW-DF2, 0.49 (43%) in r²SCAN+rVV10, 0.33 (29%) in optB88-vdW and 0.29 (25%) in RPBE. In rev-vdW-DF2, all of them were too strong. RPBE's error is mostly that of NH₃ and two alkanes, which it binds too weakly or not at all. In rev-vdW-DF2, 7 differences between them of over 0.2 eV (0.61 on average) were 25% off, and 100% had the right sign. So rev-vdW-DF2 missed our pass mark (0.2 eV and 25%, with differences under 50% off and 85% right in sign). Trends between faces are barely tested. No measured case had a halogen, a precursor or a large ligand, or was on Mo or a compound.", "Against the 7 densest layers seen in vacuum on Ru and Rh, the mean absolute error was 0.10 of a layer (17% of the mean size) in rev-vdW-DF2, 0.14 (23%) in r²SCAN+rVV10, 0.10 (17%) in optB88-vdW and 0.08 (14%) in RPBE. Ours end where one more molecule binds by under 30 kT, partly at assumed temperatures, and Cl's and Br's were 56% and 31% too dense in rev-vdW-DF2, though slow sticking may limit the measured ones. Against 2 measured falls of binding with coverage on Ru, the mean absolute error was 0.18 eV (41% of the mean size) in rev-vdW-DF2, 0.15 (34%) in r²SCAN+rVV10, 0.18 (40%) in optB88-vdW and 0.07 (16%) in RPBE. So rev-vdW-DF2 met our pass mark (20% in the layers, and 0.2 eV and 50% in the falls). No measured case was of a large ligand, or on Mo or a compound.", "For 42 random fragments and faces, a search twice as long from another seed differed by 0.010 eV a copy on average over 216 counts (4% of their mean change with coverage), and 0.24 at worst, where no atom of the slab had moved by over 0.8 Å. Where one had, it was 0.037 eV a copy on average over 69 counts (11% of their mean change with coverage), and 0.23 at worst.", "In 54 random cases with no spin in the narrower cells, VASP's r²SCAN+rVV10 gave the changes in a copy's mean energy with coverage within 0.011 eV of this program's on average (2.4% of their mean size), and 0.05 eV at worst."], "search": "At each count the learned potential PET-MAD began 64 to 144 relaxations, of ordered and random arrangements and of changes to the lowest. Another learned potential also ranked the lowest, with short anneals. DFT relaxed up to 4 of each count, and a lower one may exist.", "reaction": "½ F2(g) → F*", "how_to_read": "A further copy's energy is the mean for those added since the row before. Structures have z from the clean slab's highest atom. Only the last listed copy vibrates, with everything else still, and it needn't be a typical one.", "clean_face_in_rev-vdW-DF2": {"sides_Å": [[11.89, 0.0], [-3.26, 11.46]], "repeats_of_its_smallest_cell": 6, "work_function_eV": 4.68, "highest_atoms_Å": "Si 5.89 2.70 -2.36; Si -0.05 2.70 -2.36; Si 8.77 6.52 -2.36; Si 2.82 6.52 -2.36; Si 5.70 10.34 -2.36; Si -0.24 10.34 -2.36; Ti 1.99 1.18 -1.77; Ti 7.94 1.18 -1.77; Ti 4.87 5.00 -1.77; Ti -1.08 5.00 -1.77; Ti 1.80 8.82 -1.77; Ti 7.74 8.82 -1.77; Ti 4.92 0.45 -1.00; Ti 10.87 0.45 -1.00; Ti 7.80 4.27 -1.00; Ti 1.86 4.27 -1.00; Ti 4.73 8.09 -1.00; Ti -1.21 8.09 -1.00; Si 3.81 2.75 -0.64; Si 9.75 2.75 -0.64; Si 6.68 6.57 -0.64; Si 0.74 6.57 -0.64; Si 3.61 10.39 -0.64; Si -2.33 10.39 -0.64; Si 6.14 2.61 0.00; Si 0.20 2.61 0.00; Si 9.02 6.43 0.00; Si 3.07 6.43 0.00; Si 5.95 10.25 0.00; Si 0.01 10.25 0.00"}, "layers": [{"copies": 1, "per_nm²": 0.7, "each_further_copy_eV": {"rev-vdW-DF2": -3.84, "r²SCAN+rVV10": -3.99, "optB88-vdW": -3.9, "RPBE": -3.69, "range": "0.30 eV, 8% of their mean size (0.15 eV without RPBE)", "signs": "agree"}, "in_rev-vdW-DF2": {"copies_by_their_bonds": {"F to 1 Si": 1}, "bonds_to_the_slab_Å": {"F–Si": "1.64"}, "mean_bader_charge_e": -0.87, "work_function_eV": 4.95, "largest_move_of_a_slab_atom_Å": 0.26, "the_last_copy's_wavenumbers_cm-1": "89 115 590", "structure_Å": "F 0.30 9.91 1.81"}}, {"copies": 3, "per_nm²": 2.2, "mean_of_all_copies_eV": {"rev-vdW-DF2": -3.93, "r²SCAN+rVV10": -4.11, "optB88-vdW": -3.99, "RPBE": -3.69}, "in_rev-vdW-DF2": {"copies_by_their_bonds": {"F to 1 Si": 2, "F to 1 Si and 1 Ti": 1}, "bonds_to_the_slab_Å": {"F–Si": "1.62 to 1.74", "F–Ti": "2.12"}, "to_the_nearest_other_copy_Å": "2.45 to 5.28", "mean_bader_charge_e": -0.86, "work_function_eV": 5.16, "largest_move_of_a_slab_atom_Å": 0.98, "the_last_copy_is_bonded": "F to 1 Si", "the_last_copy's_wavenumbers_cm-1": "101 207 628", "structure_Å": "F 3.69 7.34 0.79; F 9.30 6.12 1.81; F 4.11 5.17 1.85"}}, {"copies": 6, "per_nm²": 4.4, "mean_of_all_copies_eV": {"rev-vdW-DF2": -3.98, "r²SCAN+rVV10": -4.16, "optB88-vdW": -4.04, "RPBE": -3.68}, "in_rev-vdW-DF2": {"copies_by_their_bonds": {"F to 1 Si and 1 Ti": 3, "F to 1 Si": 3}, "bonds_to_the_slab_Å": {"F–Si": "1.61 to 1.73", "F–Ti": "2.13 to 2.17"}, "to_the_nearest_other_copy_Å": "2.45 to 2.46", "mean_bader_charge_e": -0.86, "work_function_eV": 5.33, "largest_move_of_a_slab_atom_Å": 1.0, "the_last_copy_is_bonded": "F to 1 Si and 1 Ti", "the_last_copy's_wavenumbers_cm-1": "181 301 475", "structure_Å": "F 3.72 7.33 0.79; F 9.63 7.37 0.79; F 9.95 5.17 1.83; F 7.14 1.32 1.85; F 4.20 5.14 1.79; F 6.72 3.50 0.80"}}, {"copies": 9, "per_nm²": 6.6, "mean_of_all_copies_eV": {"rev-vdW-DF2": -3.95, "r²SCAN+rVV10": -4.13, "optB88-vdW": -4.01, "RPBE": -3.66}, "in_rev-vdW-DF2": {"copies_by_their_bonds": {"F to 1 Si": 5, "F to 1 Si and 1 Ti": 4}, "bonds_to_the_slab_Å": {"F–Si": "1.61 to 1.73", "F–Ti": "2.12 to 2.17"}, "to_the_nearest_other_copy_Å": "2.45 to 3.69", "mean_bader_charge_e": -0.86, "work_function_eV": 5.72, "largest_move_of_a_slab_atom_Å": 1.01, "the_last_copy_is_bonded": "F to 1 Si", "the_last_copy's_wavenumbers_cm-1": "95 202 632", "structure_Å": "F 0.83 3.53 0.77; F 3.91 -0.36 0.79; F 6.78 3.53 0.78; F 9.85 -0.37 0.79; F 1.04 8.93 1.84; F 3.41 5.98 1.75; F 7.20 1.32 1.77; F 6.95 8.90 1.83; F 1.22 1.32 1.77"}}, {"copies": 12, "per_nm²": 8.8, "mean_of_all_copies_eV": {"rev-vdW-DF2": -3.96, "r²SCAN+rVV10": -4.15, "optB88-vdW": -4.02, "RPBE": -3.66}, "in_rev-vdW-DF2": {"copies_by_their_bonds": {"F to 1 Si and 1 Ti": 6, "F to 1 Si": 6}, "bonds_to_the_slab_Å": {"F–Si": "1.61 to 1.71", "F–Ti": "2.16"}, "to_the_nearest_other_copy_Å": "2.46", "mean_bader_charge_e": -0.86, "work_function_eV": 5.86, "largest_move_of_a_slab_atom_Å": 0.95, "the_last_copy_is_bonded": "F to 1 Si", "the_last_copy's_wavenumbers_cm-1": "93 203 636", "structure_Å": "F 9.64 7.32 0.78; F 0.82 3.50 0.78; F 3.89 -0.32 0.78; F 3.69 7.32 0.78; F 6.76 3.50 0.78; F 9.83 -0.32 0.78; F 1.03 8.92 1.76; F 4.09 5.10 1.76; F 7.16 1.28 1.76; F 6.97 8.92 1.76; F 10.04 5.10 1.76; F 1.22 1.28 1.76"}}, {"copies": 18, "per_nm²": 13.2, "mean_of_all_copies_eV": {"rev-vdW-DF2": -3.89, "r²SCAN+rVV10": -4.1, "optB88-vdW": -3.96, "RPBE": -3.55}, "in_rev-vdW-DF2": {"copies_by_their_bonds": {"F to 1 Si and 1 Ti": 10, "F to 1 Si": 8}, "bonds_to_the_slab_Å": {"F–Si": "1.58 to 1.74", "F–Ti": "2.09 to 2.44"}, "to_the_nearest_other_copy_Å": "2.42 to 2.63", "mean_bader_charge_e": -0.85, "work_function_eV": 6.1, "largest_move_of_a_slab_atom_Å": 1.54, "the_last_copy_is_bonded": "F to 1 Si and 1 Ti", "the_last_copy's_wavenumbers_cm-1": "212 309 509", "structure_Å": "F 0.00 1.75 2.31; F 0.96 3.48 0.75; F 6.32 11.25 1.04; F 7.23 1.29 1.70; F 6.62 3.44 0.71; F 1.80 1.20 0.58; F -3.13 10.69 0.64; F 0.91 6.64 1.08; F 10.02 7.15 0.87; F 4.66 10.24 2.74; F 5.84 8.76 1.04; F 3.82 2.88 0.99; F 4.34 5.34 1.75; F 0.58 11.22 0.67; F 3.59 7.37 0.65; F 1.20 9.17 1.77; F 10.74 4.92 1.87; F 8.50 5.17 0.86"}}, {"copies": 21, "per_nm²": 15.4, "mean_of_all_copies_eV": {"rev-vdW-DF2": -3.93, "r²SCAN+rVV10": -4.16, "optB88-vdW": -4.01, "RPBE": -3.58}, "in_rev-vdW-DF2": {"copies_by_their_bonds": {"F to 1 Si and 1 Ti": 11, "F to 1 Si": 9, "F to 2 Ti": 1}, "bonds_to_the_slab_Å": {"F–Si": "1.58 to 1.73", "F–Ti": "2.03 to 2.52"}, "to_the_nearest_other_copy_Å": "2.41 to 2.68", "mean_bader_charge_e": -0.84, "work_function_eV": 6.3, "largest_move_of_a_slab_atom_Å": 1.64, "the_last_copy_is_bonded": "F to 1 Si and 1 Ti", "the_last_copy's_wavenumbers_cm-1": "210 241 532", "structure_Å": "F 0.76 10.80 0.75; F 0.13 8.94 2.37; F 1.98 6.26 2.09; F 9.87 7.28 0.78; F -1.06 5.24 1.83; F 2.11 1.20 0.63; F 9.70 10.28 1.05; F 4.00 6.79 0.66; F 3.87 4.60 1.98; F 5.01 9.95 2.71; F 8.44 5.31 0.85; F 5.68 1.25 0.91; F 7.96 0.87 1.83; F 0.87 3.27 0.71; F 5.89 8.52 0.89; F 0.23 1.43 2.35; F 6.73 10.88 0.94; F 5.81 4.65 -0.07; F 9.97 2.82 1.03; F 7.30 3.12 1.04; F 2.01 8.71 0.66"}}, {"copies": 24, "per_nm²": 17.6, "mean_of_all_copies_eV": {"rev-vdW-DF2": -3.89, "r²SCAN+rVV10": -4.12, "optB88-vdW": -3.98, "RPBE": -3.55}, "in_rev-vdW-DF2": {"copies_by_their_bonds": {"F to 1 Si and 1 Ti": 10, "F to 1 Si": 10, "F to 2 Ti": 4}, "bonds_to_the_slab_Å": {"F–Si": "1.58 to 1.89", "F–Ti": "2.03 to 2.42"}, "to_the_nearest_other_copy_Å": "2.35 to 2.58", "copies_under_a_slab_atom": 4, "mean_bader_charge_e": -0.82, "work_function_eV": 6.25, "largest_move_of_a_slab_atom_Å": 1.57, "the_last_copy_is_bonded": "F to 1 Si", "the_last_copy's_wavenumbers_cm-1": "130 284 684", "structure_Å": "F 2.60 4.96 0.82; F 2.29 8.37 1.65; F 3.98 6.91 0.74; F -0.55 8.77 0.85; F -0.03 4.72 0.08; F 1.09 2.74 0.76; F 5.34 8.74 1.98; F 9.94 6.48 0.76; F 0.85 10.72 0.75; F 5.81 4.63 0.04; F 5.07 11.23 2.41; F 11.15 3.30 2.50; F 5.22 3.61 2.43; F -0.91 10.01 2.82; F 8.24 4.78 1.29; F 8.12 7.07 2.49; F 8.81 8.51 0.06; F 11.30 1.02 1.27; F 2.46 0.69 1.74; F 6.84 10.26 0.74; F 6.97 2.63 0.73; F 8.94 0.81 0.03; F 5.45 1.13 1.93; F 2.20 6.24 2.78"}}, {"copies": 27, "per_nm²": 19.8, "mean_of_all_copies_eV": {"rev-vdW-DF2": -3.68, "r²SCAN+rVV10": -3.91, "optB88-vdW": -3.75, "RPBE": -3.29}, "in_rev-vdW-DF2": {"copies_by_their_bonds": {"F to 1 Si and 1 Ti": 12, "F to 1 Si": 12, "F to 1 Si and 2 Ti": 3}, "bonds_to_the_slab_Å": {"F–Si": "1.58 to 1.74", "F–Ti": "2.15 to 2.31"}, "to_the_nearest_other_copy_Å": "2.37 to 2.53", "copies_under_a_slab_atom": 3, "mean_bader_charge_e": -0.84, "work_function_eV": 6.4, "largest_move_of_a_slab_atom_Å": 1.4, "the_last_copy_is_bonded": "F to 1 Si and 1 Ti", "the_last_copy's_wavenumbers_cm-1": "257 321 493", "structure_Å": "F -2.82 10.73 0.47; F 0.31 1.44 2.31; F -0.50 10.41 1.56; F 4.51 0.50 1.03; F 10.16 2.79 1.00; F 5.63 2.77 1.56; F 6.52 11.01 0.73; F 0.66 8.82 0.15; F -1.62 8.14 1.03; F 3.19 5.26 2.31; F 1.87 9.72 2.17; F 4.75 5.04 0.30; F 7.62 8.86 0.30; F 6.80 1.18 0.15; F 1.15 6.61 1.00; F 9.68 5.00 0.15; F -1.01 5.90 2.18; F 4.03 10.43 1.00; F 6.06 9.08 2.31; F 8.00 2.08 2.18; F 7.39 4.32 1.03; F 3.64 7.19 0.73; F 8.51 6.59 1.55; F 6.19 6.91 0.47; F 1.87 1.22 0.30; F 3.32 3.09 0.47; F 0.77 3.37 0.73"}}], "denser_layers": "With 28 copies PET-MAD's relaxations left no such layer: one of the slab's atoms left its site (32 starts). DFT didn't try that count. So the last row is where the search ended, and a real layer may saturate before or after it.", "lower_structures": ["In rev-vdW-DF2, with 18 in the cell, a start in which one of the slab's atoms left its site ended 0.96 eV a cell lower, so that layer is at best metastable.", "In rev-vdW-DF2, with 27 in the cell, a start in which one of the slab's atoms left its site ended 5.77 eV a cell lower, so that layer is at best metastable."], "doubts": ["Some of these results are doubtful; see the notes after them."], "notes_on_the_results": {"doubts": ["The layer of 26 has no energy. In DFT one of the slab's atoms left its site.", "With 3, 6, 9, 12, 18, 21, 24, 27 in the cell, atoms of the slab move by up to 1.6 Å, which the listed structures don't show. So those energies include a lifting of atoms or a rebuilding of the face, which wasn't searched for itself. They can lie several eV a cell above the lowest, so no further copy's energy is listed between such a row and the next."]}, "run_times": ["a search for a fragment's layers with the learned potential PET-MAD (102 atoms): 4,499 s on 16 vCPUs (AMD EPYC).", "anneals by molecular dynamics, and relaxations with a learned potential, and not DFT, 10 runs (73 to 99 atoms): 79 to 127 s each on one shared H100.", "relaxations with a learned potential, and not DFT, 10 runs (73 to 99 atoms): 1 to 6 s each on one shared H100.", "rev-vdW-DF2 relaxation of a slab in our DFT code, 37 runs (72 to 99 atoms): 25 to 330 s each on 16 vCPUs (AMD EPYC, Intel Xeon).", "rev-vdW-DF2 single point on a slab in our DFT code, with a search for lower electronic states, 11 runs (72 to 99 atoms): 15 to 332 s each on 16 vCPUs (AMD EPYC).", "r²SCAN+rVV10 single point on a slab in our DFT code, with a search for lower electronic states, 10 runs (72 to 99 atoms): 68 to 174 s each on 16 vCPUs (AMD EPYC, Intel Xeon).", "optB88-vdW single point on a slab in our DFT code, with a search for lower electronic states, 10 runs (72 to 99 atoms): 23 to 64 s each on 16 vCPUs (AMD EPYC).", "RPBE single point on a slab in our DFT code, with a search for lower electronic states, 10 runs (72 to 99 atoms): 26 to 49 s each on 16 vCPUs (AMD EPYC).", "rev-vdW-DF2 force constants of an adsorbate by finite differences in our DFT code, 9 runs (73 to 99 atoms): 60 to 97 s each on 16 vCPUs (AMD EPYC, Intel Xeon)."]}